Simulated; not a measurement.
{"material": "amorphous Sc₂O₃ on InGaSb₂", "family": "amorphous insulators on silicon, germanium and other cubic channels", "design": {"channel": "InGaSb2", "host": "Sc", "guest": null, "share": 0.1, "nitrogen": 0}, "what": "one periodic stack of amorphous Sc₂O₃ and InGaSb₂(001), with two interfaces", "formula": "Ga24In24Sc70O117Sb40", "method": "A stack is periodic, with two abrupt interfaces on InGaSb₂(001), and has no native oxide, interlayer, hydrogen or fixed charge. Both of the channel's faces end in Ga and In. The insulator has just enough extra anions to take the electrons of the faces' cut bonds. The channel is an unstrained, ordered cell of eight atoms, and not a random alloy. The insulator was melted and quenched between the faces by the learned potential PET-MAD, with every mass set to 25 u, under restraints that keep the channel whole, its back bonds free of anions, the anions apart and the film unpolarised. Then r²SCAN relaxed it for up to about eight steps at one k-point, with the channel's inner planes held, and lined up the two sides by the potentials at their atoms. The insulator's edges are medians over 6 cells of the glass alone, which PET-MAD quenched and r²SCAN relaxed. They are from PBE0 with 1/ε∞ of exact exchange, in one snapshot of PET-MAD's zero-point and 300 K vibrations. The channel's edges are HSE06's at r²SCAN's lattice, with the valence edge raised as spin–orbit coupling raises r²SCAN's. The code is our DFT code, but for the channel's lattice and spin–orbit shift and the glass's ε∞, which are VASP's.", "check_against_measurements": {"summary": "This method failed its check, against internal photoemission from one group on 12 channels and photoemission from seven groups on silicon. Between channels, a change in the insulator's conduction edge over the channel's valence edge was 0.68 eV off (root mean square), where 0.5 was allowed and predicting no change gives 0.70. A change of insulator was 0.69 eV off for electrons, against 0.64, and 0.87 for holes, against 0.92. Without silica, both were about twice as far off as predicting no change. Against internal photoemission, the conduction edges of insulators other than silica lay 0.5 eV too low on silicon, on average, and 0.5 eV too high on germanium. Barriers for holes were 0.7 eV too high on average, and Al₂O₃'s and HfO₂'s on silicon 0.9 to 2.3 eV too high. Nine of the alloy channels weren't compared, SiGe among them. The channel's gap, which the barrier for electrons subtracts, is unchecked, as are the density, the permittivity and the bonds.", "properties": {}}, "caveats": ["The potential feels no long-range field, and it sets where the ions near the interface end up, and so the interface's dipole. Melting eight pairs again in r²SCAN moved their mean barriers by up to 0.7 eV, and the standard errors leave that out.", "A stack has a gap if r²SCAN gives it over 0.3 eV at its one k-point. The others are averaged in, and the mean is unsound if they are the majority.", "By our own rule, a cell is partly crystallised if its cations' strongest Bragg peak is over half a perfect crystal's. Glassy ones have 0.15 to 0.4 of it, and some lie between.", "The hybrid's gaps of these glasses can miss those of real films by about 2 eV either way. Silica's is 9.9 eV against a measured 8.9 (Afanas'ev and Stesmans, 2000)."], "caution": "Some of these results are doubtful; see the notes after them.", "this_stack": {"electron_barrier_ev": 3.065, "hole_barrier_ev": 2.592, "r2scan_gap_at_one_k_point_ev": 0.963}, "mean_of_all_stacks": {"electron_barrier_ev": 2.863, "hole_barrier_ev": 2.794, "percent_with_a_gap": 90.0}, "partly_crystallised": false, "strongest_bragg_peak_of_the_cations": 0.177, "mean_atom_of_the_channel_faces": {"bonds_to_insulator_anions": 2.0, "bonds_to_insulator_cations": 0.125, "bonds_along_the_face": 0.0, "share_with_under_four_bonds": 0.125}, "largest_force_left_ev_angstrom": 0.329, "quench_ps": 13.8, "structure_from_learned_potential": {"lattice_angstrom": [[12.697, 0.0, 0.0], [0.0, 12.697, 0.0], [0.0, 0.0, 34.143]], "sites_fractional": [["Ga", 0.0509, 0.0389, 0.47], ["In", 0.26, 0.2662, 0.4651], ["Ga", 0.0228, 0.5235, 0.4683], ["In", 0.2328, 0.7501, 0.4691], ["Ga", 0.472, 0.9777, 0.4679], ["In", 0.75, 0.2595, 0.4583], ["Ga", 0.4717, 0.4903, 0.4605], ["In", 0.7963, 0.7825, 0.4759], ["Sb", 0.1165, 0.3832, 0.42], ["Sb", 0.385, 0.1257, 0.4202], ["Sb", 0.1191, 0.8867, 0.4201], ["Sb", 0.3754, 0.6365, 0.4197], ["Sb", 0.6141, 0.3861, 0.4157], ["Sb", 0.8927, 0.122, 0.4222], ["Sb", 0.6224, 0.8706, 0.4265], ["Sb", 0.895, 0.6406, 0.4218], ["Ga", 0.0019, 0.2525, 0.3737], ["In", 0.2553, 0.0054, 0.372], ["Ga", 0.0039, 0.7576, 0.3721], ["In", 0.2512, 0.5024, 0.3725], ["Ga", 0.4994, 0.2481, 0.3724], ["In", 0.748, 0.9969, 0.3751], ["Ga", 0.5072, 0.755, 0.3747], ["In", 0.7609, 0.5124, 0.373], ["Sb", 0.1164, 0.125, 0.3254], ["Sb", 0.3836, 0.375, 0.3254], ["Sb", 0.1164, 0.625, 0.3254], ["Sb", 0.3836, 0.875, 0.3254], ["Sb", 0.6164, 0.125, 0.3254], ["Sb", 0.8836, 0.375, 0.3254], ["Sb", 0.6164, 0.625, 0.3254], ["Sb", 0.8836, 0.875, 0.3254], ["Ga", 0.0, 0.0, 0.2789], ["In", 0.25, 0.25, 0.2789], ["Ga", 0.0, 0.5, 0.2789], ["In", 0.25, 0.75, 0.2789], ["Ga", 0.5, 0.0, 0.2789], ["In", 0.75, 0.25, 0.2789], ["Ga", 0.5, 0.5, 0.2789], ["In", 0.75, 0.75, 0.2789], ["Sb", 0.1164, 0.375, 0.2324], ["Sb", 0.3836, 0.125, 0.2324], ["Sb", 0.1164, 0.875, 0.2324], ["Sb", 0.3836, 0.625, 0.2324], ["Sb", 0.6164, 0.375, 0.2324], ["Sb", 0.8836, 0.125, 0.2324], ["Sb", 0.6164, 0.875, 0.2324], ["Sb", 0.8836, 0.625, 0.2324], ["Ga", 0.0, 0.25, 0.1859], ["In", 0.25, 0.0, 0.1859], ["Ga", 0.0, 0.75, 0.1859], ["In", 0.25, 0.5, 0.1859], ["Ga", 0.5, 0.25, 0.1859], ["In", 0.75, 0.0, 0.1859], ["Ga", 0.5, 0.75, 0.1859], ["In", 0.75, 0.5, 0.1859], ["Sb", 0.1164, 0.125, 0.1395], ["Sb", 0.3836, 0.375, 0.1395], ["Sb", 0.1164, 0.625, 0.1395], ["Sb", 0.3836, 0.875, 0.1395], ["Sb", 0.6164, 0.125, 0.1395], ["Sb", 0.8836, 0.375, 0.1395], ["Sb", 0.6164, 0.625, 0.1395], ["Sb", 0.8836, 0.875, 0.1395], ["Ga", 0.9995, 0.004, 0.0934], ["In", 0.2474, 0.2526, 0.0903], ["Ga", 0.9946, 0.5047, 0.0905], ["In", 0.2452, 0.7578, 0.093], ["Ga", 0.4958, 0.0089, 0.09], ["In", 0.753, 0.2465, 0.0913], ["Ga", 0.5011, 0.4983, 0.0955], ["In", 0.7521, 0.7512, 0.0907], ["Sb", 0.1157, 0.3892, 0.0436], ["Sb", 0.3629, 0.113, 0.0429], ["Sb", 0.1175, 0.8889, 0.0443], ["Sb", 0.3979, 0.6398, 0.0533], ["Sb", 0.6075, 0.3706, 0.0472], ["Sb", 0.8979, 0.1287, 0.0433], ["Sb", 0.6378, 0.8905, 0.0412], ["Sb", 0.8937, 0.6392, 0.0394], ["Ga", 0.0315, 0.2422, 0.9961], ["In", 0.1967, 0.0172, 0.9828], ["Ga", 0.0201, 0.7801, 0.9888], ["In", 0.2739, 0.5144, 0.0061], ["Ga", 0.4465, 0.277, 0.0082], ["In", 0.8169, 0.9661, 0.9942], ["Ga", 0.5347, 0.7391, 0.0055], ["In", 0.717, 0.5319, 0.0101], ["Sc", 0.1743, 0.1491, 0.5408], ["O", 0.4289, 0.8291, 0.7134], ["O", 0.1616, 0.3481, 0.882], ["O", 0.5586, 0.2954, 0.5564], ["Sc", 0.7631, 0.7245, 0.6712], ["Sc", 0.9958, 0.2661, 0.6983], ["Sc", 0.4951, 0.117, 0.6642], ["O", 0.2469, 0.016, 0.5483], ["O", 0.4512, 0.9367, 0.5803], ["O", 0.7421, 0.2883, 0.9321], ["O", 0.7098, 0.864, 0.83], ["O", 0.8516, 0.7493, 0.6207], ["Sc", 0.4502, 0.8146, 0.7731], ["O", 0.5303, 0.607, 0.6021], ["O", 0.9346, 0.9188, 0.8561], ["Sc", 0.8533, 0.5331, 0.547], ["O", 0.8494, 0.321, 0.7208], ["Sc", 0.4976, 0.3116, 0.6122], ["Sc", 0.9284, 0.9035, 0.6383], ["Sc", 0.2836, 0.2518, 0.8548], ["Sc", 0.214, 0.8836, 0.781], ["O", 0.9194, 0.6976, 0.697], ["O", 0.3676, 0.3928, 0.8702], ["Sc", 0.5112, 0.7794, 0.6054], ["O", 0.0941, 0.148, 0.6698], ["Sc", 0.5997, 0.3134, 0.9173], ["Sc", 0.8019, 0.9936, 0.8343], ["O", 0.4756, 0.5811, 0.7279], ["O", 0.0156, 0.9916, 0.5992], ["O", 0.4022, 0.3585, 0.748], ["O", 0.2826, 0.2662, 0.5297], ["Sc", 0.3249, 0.0285, 0.6016], ["Sc", 0.437, 0.0264, 0.8243], ["Sc", 0.3463, 0.6558, 0.7018], ["O", 0.9747, 0.2655, 0.9473], ["O", 0.8111, 0.9384, 0.5965], ["O", 0.0599, 0.7923, 0.647], ["Sc", 0.0418, 0.1373, 0.8265], ["O", 0.0331, 0.9956, 0.5218], ["Sc", 0.4963, 0.6072, 0.9357], ["O", 0.8522, 0.9056, 0.7697], ["O", 0.3925, 0.0197, 0.8793], ["Sc", 0.5751, 0.6267, 0.5478], ["Sc", 0.656, 0.5121, 0.6246], ["O", 0.6514, 0.1585, 0.6693], ["O", 0.3901, 0.3738, 0.4735], ["O", 0.937, 0.4514, 0.5039], ["O", 0.1593, 0.385, 0.6365], ["Sc", 0.6472, 0.03, 0.9132], ["O", 0.4335, 0.7262, 0.5551], ["O", 0.3703, 0.5563, 0.8267], ["O", 0.9005, 0.09, 0.8081], ["Sc", 0.5453, 0.066, 0.5632], ["O", 0.2297, 0.3145, 0.8001], ["O", 0.5318, 0.0191, 0.9518], ["O", 0.4075, 0.2697, 0.665], ["Sc", 0.4557, 0.4039, 0.6943], ["O", 0.7657, 0.5624, 0.6643], ["O", 0.6144, 0.7558, 0.6508], ["Sc", 0.2382, 0.9695, 0.8882], ["O", 0.0043, 0.2709, 0.7956], ["O", 0.469, 0.097, 0.7228], ["Sc", 0.158, 0.4855, 0.6881], ["Sc", 0.1198, 0.9006, 0.5627], ["O", 0.1884, 0.6891, 0.6935], ["O", 0.5857, 0.7253, 0.7918], ["O", 0.5089, 0.509, 0.513], ["O", 0.6861, 0.1159, 0.5845], ["O", 0.811, 0.0403, 0.9381], ["O", 0.2311, 0.1771, 0.6041], ["O", 0.9128, 0.1639, 0.5671], ["Sc", 0.9805, 0.6634, 0.6271], ["Sc", 0.9805, 0.1433, 0.6223], ["O", 0.5669, 0.9743, 0.6528], ["Sc", 0.7188, 0.0301, 0.6366], ["Sc", 0.0035, 0.4106, 0.6134], ["O", 0.2459, 0.8804, 0.6029], ["O", 0.3212, 0.9984, 0.9455], ["O", 0.2124, 0.8739, 0.8403], ["Sc", 0.3252, 0.2306, 0.7647], ["O", 0.3309, 0.5586, 0.9469], ["Sc", 0.8558, 0.007, 0.7151], ["O", 0.1174, 0.6117, 0.493], ["Sc", 0.2274, 0.3306, 0.5877], ["O", 0.2463, 0.1332, 0.726], ["O", 0.4839, 0.2613, 0.9555], ["O", 0.7695, 0.9052, 0.6793], ["O", 0.3159, 0.8116, 0.9035], ["O", 0.1199, 0.7082, 0.9633], ["O", 0.7484, 0.1076, 0.8695], ["O", 0.113, 0.9696, 0.9265], ["O", 0.3245, 0.5095, 0.6719], ["Sc", 0.8947, 0.5458, 0.7092], ["O", 0.362, 0.9565, 0.7764], ["O", 0.4569, 0.7593, 0.9605], ["Sc", 0.3446, 0.9865, 0.7161], ["Sc", 0.242, 0.6883, 0.9298], ["Sc", 0.4253, 0.1238, 0.9272], ["O", 0.3748, 0.4045, 0.5841], ["O", 0.5892, 0.8872, 0.8975], ["Sc", 0.3115, 0.7462, 0.8464], ["Sc", 0.7854, 0.7948, 0.5662], ["O", 0.0793, 0.3104, 0.5656], ["O", 0.3336, 0.0532, 0.6609], ["Sc", 0.5037, 0.482, 0.8549], ["O", 0.4591, 0.1452, 0.604], ["Sc", 0.3815, 0.555, 0.6183], ["O", 0.5127, 0.454, 0.9221], ["O", 0.9291, 0.8719, 0.9633], ["Sc", 0.3978, 0.503, 0.7727], ["Sc", 0.5851, 0.781, 0.8529], ["O", 0.5258, 0.0544, 0.508], ["Sc", 0.9379, 0.3047, 0.5346], ["O", 0.3062, 0.228, 0.9156], ["Sc", 0.6835, 0.397, 0.7647], ["O", 0.3771, 0.8764, 0.4843], ["Sc", 0.6437, 0.2069, 0.841], ["O", 0.2077, 0.7861, 0.5288], ["Sc", 0.7264, 0.292, 0.6786], ["O", 0.9821, 0.1308, 0.8873], ["Sc", 0.2335, 0.4882, 0.8543], ["Sc", 0.1014, 0.3852, 0.7769], ["O", 0.9878, 0.5589, 0.5803], ["O", 0.0342, 0.7675, 0.5729], ["O", 0.8661, 0.3818, 0.5756], ["Sc", 0.719, 0.27, 0.5707], ["Sc", 0.7094, 0.8307, 0.7723], ["O", 0.3465, 0.374, 0.992], ["O", 0.6062, 0.6236, 0.9812], ["O", 0.1256, 0.1594, 0.4849], ["Sc", 0.0609, 0.7901, 0.7063], ["Sc", 0.8611, 0.2086, 0.77], ["O", 0.7298, 0.2732, 0.7963], ["Sc", 0.1475, 0.6233, 0.7684], ["Sc", 0.2478, 0.1925, 0.6663], ["Sc", 0.1162, 0.2184, 0.9128], ["O", 0.6757, 0.3422, 0.6236], ["Sc", 0.9657, 0.9711, 0.911], ["O", 0.3758, 0.1694, 0.8146], ["Sc", 0.4353, 0.3657, 0.5296], ["Sc", 0.8538, 0.1929, 0.9188], ["O", 0.2134, 0.6223, 0.5988], ["O", 0.2639, 0.546, 0.7429], ["O", 0.7551, 0.1057, 0.7422], ["O", 0.0417, 0.532, 0.7392], ["Sc", 0.1189, 0.6539, 0.5512], ["O", 0.0933, 0.0072, 0.7856], ["O", 0.7035, 0.5349, 0.5695], ["O", 0.5967, 0.9227, 0.751], ["O", 0.125, 0.3467, 0.7178], ["O", 0.5992, 0.3516, 0.8598], ["O", 0.1425, 0.1689, 0.9728], ["O", 0.5815, 0.0861, 0.8092], ["O", 0.3743, 0.706, 0.6447], ["O", 0.8129, 0.6768, 0.5244], ["O", 0.2204, 0.6352, 0.8766], ["Sc", 0.2201, 0.7492, 0.6333], ["O", 0.9651, 0.1335, 0.7304], ["Sc", 0.6196, 0.6113, 0.7525], ["O", 0.1991, 0.9165, 0.7209], ["O", 0.685, 0.7378, 0.7244], ["O", 0.7825, 0.269, 0.5157], ["Sc", 0.9866, 0.8961, 0.7987], ["Sc", 0.3682, 0.3737, 0.9314], ["O", 0.8208, 0.8961, 0.5194], ["Sc", 0.5833, 0.859, 0.6923], ["O", 0.9935, 0.9344, 0.6989], ["O", 0.4497, 0.8407, 0.8334], ["O", 0.7607, 0.5294, 0.7504], ["O", 0.1345, 0.5163, 0.8103], ["Sc", 0.3547, 0.8525, 0.541], ["Sc", 0.6052, 0.0807, 0.7516], ["O", 0.9392, 0.2889, 0.6445], ["O", 0.5351, 0.6397, 0.8804], ["O", 0.5614, 0.1613, 0.8937], ["Sc", 0.8924, 0.0117, 0.5523], ["Sc", 0.447, 0.8938, 0.928], ["O", 0.0763, 0.7812, 0.7708], ["O", 0.5105, 0.4498, 0.6424], ["O", 0.6347, 0.7725, 0.5664], ["O", 0.6172, 0.3611, 0.7124], ["O", 0.5652, 0.4863, 0.792], ["O", 0.3024, 0.7443, 0.783], ["O", 0.8709, 0.0711, 0.6549], ["Sc", 0.1007, 0.0486, 0.721], ["O", 0.0044, 0.5185, 0.6603], ["O", 0.1774, 0.1249, 0.8635]]}, "structure_after_r2scan": {"lattice_angstrom": [[12.697, 0.0, 0.0], [0.0, 12.697, 0.0], [0.0, 0.0, 34.143]], "sites_fractional": [["Ga", 0.0462, 0.0127, 0.4642], ["In", 0.2496, 0.2497, 0.4673], ["Ga", 0.0092, 0.5076, 0.4666], ["In", 0.2039, 0.7067, 0.469], ["Ga", 0.4902, 0.9851, 0.4671], ["In", 0.7488, 0.2428, 0.4602], ["Ga", 0.4624, 0.4754, 0.456], ["In", 0.7917, 0.7723, 0.4756], ["Sb", 0.1139, 0.3727, 0.4203], ["Sb", 0.3885, 0.1264, 0.4211], ["Sb", 0.1229, 0.8646, 0.4179], ["Sb", 0.3703, 0.6306, 0.4197], ["Sb", 0.6141, 0.3726, 0.4168], ["Sb", 0.8914, 0.1149, 0.42], ["Sb", 0.6264, 0.8659, 0.4257], ["Sb", 0.8922, 0.6355, 0.4211], ["Ga", 0.9993, 0.2497, 0.3728], ["In", 0.2566, 0.0023, 0.3741], ["Ga", 0.0009, 0.7525, 0.3707], ["In", 0.2466, 0.4974, 0.3727], ["Ga", 0.4965, 0.2448, 0.3715], ["In", 0.7463, 0.9936, 0.3742], ["Ga", 0.504, 0.7536, 0.3748], ["In", 0.7554, 0.5062, 0.374], ["Sb", 0.1164, 0.125, 0.3254], ["Sb", 0.3836, 0.375, 0.3254], ["Sb", 0.1164, 0.625, 0.3254], ["Sb", 0.3836, 0.875, 0.3254], ["Sb", 0.6164, 0.125, 0.3254], ["Sb", 0.8836, 0.375, 0.3254], ["Sb", 0.6164, 0.625, 0.3254], ["Sb", 0.8836, 0.875, 0.3254], ["Ga", 0.0, 0.0, 0.2789], ["In", 0.25, 0.25, 0.2789], ["Ga", 0.0, 0.5, 0.2789], ["In", 0.25, 0.75, 0.2789], ["Ga", 0.5, 0.0, 0.2789], ["In", 0.75, 0.25, 0.2789], ["Ga", 0.5, 0.5, 0.2789], ["In", 0.75, 0.75, 0.2789], ["Sb", 0.1164, 0.375, 0.2324], ["Sb", 0.3836, 0.125, 0.2324], ["Sb", 0.1164, 0.875, 0.2324], ["Sb", 0.3836, 0.625, 0.2324], ["Sb", 0.6164, 0.375, 0.2324], ["Sb", 0.8836, 0.125, 0.2324], ["Sb", 0.6164, 0.875, 0.2324], ["Sb", 0.8836, 0.625, 0.2324], ["Ga", 0.0, 0.25, 0.1859], ["In", 0.25, 0.0, 0.1859], ["Ga", 0.0, 0.75, 0.1859], ["In", 0.25, 0.5, 0.1859], ["Ga", 0.5, 0.25, 0.1859], ["In", 0.75, 0.0, 0.1859], ["Ga", 0.5, 0.75, 0.1859], ["In", 0.75, 0.5, 0.1859], ["Sb", 0.1164, 0.125, 0.1395], ["Sb", 0.3836, 0.375, 0.1395], ["Sb", 0.1164, 0.625, 0.1395], ["Sb", 0.3836, 0.875, 0.1395], ["Sb", 0.6164, 0.125, 0.1395], ["Sb", 0.8836, 0.375, 0.1395], ["Sb", 0.6164, 0.625, 0.1395], ["Sb", 0.8836, 0.875, 0.1395], ["Ga", 0.9992, 0.0027, 0.0936], ["In", 0.2477, 0.251, 0.0895], ["Ga", 0.9947, 0.5029, 0.0903], ["In", 0.2452, 0.7577, 0.0931], ["Ga", 0.495, 0.0076, 0.0898], ["In", 0.7505, 0.2481, 0.0912], ["Ga", 0.5016, 0.4974, 0.0953], ["In", 0.7492, 0.753, 0.0904], ["Sb", 0.1084, 0.3818, 0.042], ["Sb", 0.3615, 0.1084, 0.0413], ["Sb", 0.1122, 0.8837, 0.0447], ["Sb", 0.3909, 0.6321, 0.0526], ["Sb", 0.6046, 0.369, 0.0453], ["Sb", 0.8885, 0.1206, 0.0438], ["Sb", 0.6271, 0.8821, 0.0391], ["Sb", 0.8887, 0.6365, 0.0392], ["Ga", 0.0179, 0.2294, 0.9961], ["In", 0.186, 0.0082, 0.9821], ["Ga", 0.0074, 0.7734, 0.9904], ["In", 0.2685, 0.504, 0.0057], ["Ga", 0.4472, 0.2718, 0.0055], ["In", 0.805, 0.9608, 0.9939], ["Ga", 0.5211, 0.7292, 0.0032], ["In", 0.708, 0.5367, 0.0096], ["Sc", 0.1439, 0.111, 0.5363], ["O", 0.4194, 0.8299, 0.7074], ["O", 0.1395, 0.3342, 0.8836], ["O", 0.5517, 0.3019, 0.5542], ["Sc", 0.7384, 0.6925, 0.6694], ["Sc", 0.9787, 0.2538, 0.6936], ["Sc", 0.4899, 0.1045, 0.6604], ["O", 0.2409, 0.9903, 0.545], ["O", 0.4344, 0.9179, 0.579], ["O", 0.7306, 0.2827, 0.9128], ["O", 0.6988, 0.8449, 0.8279], ["O", 0.8351, 0.7376, 0.6212], ["Sc", 0.4414, 0.8037, 0.7691], ["O", 0.5081, 0.5893, 0.5943], ["O", 0.9251, 0.902, 0.8555], ["Sc", 0.8307, 0.523, 0.5459], ["O", 0.8363, 0.3316, 0.7071], ["Sc", 0.4806, 0.2968, 0.6093], ["Sc", 0.9133, 0.8897, 0.6373], ["Sc", 0.2657, 0.241, 0.8547], ["Sc", 0.2095, 0.8721, 0.7816], ["O", 0.8838, 0.6458, 0.6919], ["O", 0.3406, 0.3869, 0.8691], ["Sc", 0.4899, 0.764, 0.6004], ["O", 0.0891, 0.1299, 0.6722], ["Sc", 0.5837, 0.3086, 0.9086], ["Sc", 0.7917, 0.9704, 0.8327], ["O", 0.4417, 0.6077, 0.732], ["O", 0.0072, 0.9606, 0.5943], ["O", 0.3551, 0.3676, 0.7452], ["O", 0.2356, 0.2448, 0.5295], ["Sc", 0.3079, 0.0054, 0.5994], ["Sc", 0.4186, 0.0175, 0.8224], ["Sc", 0.3473, 0.6781, 0.6908], ["O", 0.9576, 0.247, 0.9474], ["O", 0.8024, 0.9335, 0.5936], ["O", 0.0324, 0.7772, 0.6504], ["Sc", 0.0313, 0.1282, 0.8276], ["O", 0.0346, 0.9684, 0.5166], ["Sc", 0.4794, 0.5983, 0.9329], ["O", 0.8417, 0.8887, 0.7692], ["O", 0.3786, 0.012, 0.8783], ["Sc", 0.5701, 0.6249, 0.5424], ["Sc", 0.6266, 0.4973, 0.6202], ["O", 0.6472, 0.1514, 0.6715], ["O", 0.376, 0.3668, 0.4753], ["O", 0.9226, 0.4427, 0.5035], ["O", 0.1979, 0.3339, 0.6454], ["Sc", 0.6348, 0.0187, 0.9112], ["O", 0.4391, 0.7231, 0.5437], ["O", 0.331, 0.5501, 0.8248], ["O", 0.8953, 0.0663, 0.8065], ["Sc", 0.5456, 0.0391, 0.569], ["O", 0.1906, 0.2905, 0.8022], ["O", 0.52, 0.0109, 0.95], ["O", 0.4064, 0.2513, 0.664], ["Sc", 0.4322, 0.3863, 0.6931], ["O", 0.7226, 0.5329, 0.6646], ["O", 0.5901, 0.7425, 0.6497], ["Sc", 0.2268, 0.9573, 0.8876], ["O", 0.9717, 0.2589, 0.8002], ["O", 0.4692, 0.0718, 0.7171], ["Sc", 0.163, 0.4529, 0.6871], ["Sc", 0.1234, 0.8708, 0.5576], ["O", 0.1961, 0.7043, 0.6849], ["O", 0.5724, 0.715, 0.7909], ["O", 0.5082, 0.5082, 0.5066], ["O", 0.6844, 0.1198, 0.5854], ["O", 0.7945, 0.0314, 0.9374], ["O", 0.1868, 0.1489, 0.601], ["O", 0.9831, 0.1509, 0.5569], ["Sc", 0.9577, 0.6429, 0.6386], ["Sc", 0.0131, 0.1184, 0.6199], ["O", 0.5699, 0.9711, 0.6416], ["Sc", 0.723, 0.0344, 0.6351], ["Sc", 0.977, 0.4045, 0.6126], ["O", 0.2231, 0.8705, 0.6057], ["O", 0.3093, 0.9896, 0.9445], ["O", 0.2022, 0.8619, 0.8393], ["Sc", 0.2945, 0.2319, 0.7651], ["O", 0.3191, 0.5489, 0.9462], ["Sc", 0.8479, 0.9939, 0.714], ["O", 0.1041, 0.5888, 0.4959], ["Sc", 0.21, 0.3101, 0.5842], ["O", 0.2418, 0.1274, 0.7245], ["O", 0.479, 0.2561, 0.9521], ["O", 0.7543, 0.9004, 0.6785], ["O", 0.3057, 0.8041, 0.9015], ["O", 0.1108, 0.708, 0.964], ["O", 0.7338, 0.0846, 0.8658], ["O", 0.1005, 0.962, 0.9259], ["O", 0.3189, 0.5092, 0.6745], ["Sc", 0.848, 0.5032, 0.7168], ["O", 0.3522, 0.9479, 0.7734], ["O", 0.4396, 0.7487, 0.9589], ["Sc", 0.3367, 0.9805, 0.7132], ["Sc", 0.2324, 0.6848, 0.9308], ["Sc", 0.4142, 0.1153, 0.9262], ["O", 0.3589, 0.3842, 0.5809], ["O", 0.5755, 0.8768, 0.896], ["Sc", 0.3038, 0.7291, 0.8454], ["Sc", 0.7741, 0.7881, 0.5672], ["O", 0.0714, 0.3739, 0.5674], ["O", 0.3284, 0.0426, 0.6576], ["Sc", 0.468, 0.4766, 0.8502], ["O", 0.4494, 0.1347, 0.5998], ["Sc", 0.364, 0.5337, 0.6163], ["O", 0.4982, 0.4474, 0.9154], ["O", 0.9181, 0.8662, 0.9638], ["Sc", 0.346, 0.5196, 0.7677], ["Sc", 0.5687, 0.7729, 0.8505], ["O", 0.5371, 0.0403, 0.5129], ["Sc", 0.9378, 0.2996, 0.535], ["O", 0.296, 0.2205, 0.915], ["Sc", 0.6303, 0.3817, 0.7749], ["O", 0.3901, 0.8865, 0.4747], ["Sc", 0.6289, 0.1876, 0.8394], ["O", 0.216, 0.7805, 0.5216], ["Sc", 0.692, 0.2985, 0.6803], ["O", 0.9673, 0.1164, 0.8857], ["Sc", 0.2033, 0.48, 0.8576], ["Sc", 0.0648, 0.372, 0.7792], ["O", 0.9489, 0.5545, 0.585], ["O", 0.0745, 0.7267, 0.5789], ["O", 0.8496, 0.3653, 0.5752], ["Sc", 0.704, 0.2715, 0.5693], ["Sc", 0.6994, 0.8125, 0.7696], ["O", 0.3425, 0.3651, 0.9906], ["O", 0.5945, 0.6169, 0.9775], ["O", 0.1265, 0.1278, 0.4772], ["Sc", 0.0817, 0.8007, 0.7061], ["Sc", 0.8457, 0.1871, 0.7724], ["O", 0.7067, 0.2511, 0.792], ["Sc", 0.0842, 0.6015, 0.7717], ["Sc", 0.2384, 0.1838, 0.6635], ["Sc", 0.1009, 0.2045, 0.9136], ["O", 0.6525, 0.3313, 0.6233], ["Sc", 0.9536, 0.9576, 0.9107], ["O", 0.3578, 0.1651, 0.8124], ["Sc", 0.4367, 0.3794, 0.5287], ["Sc", 0.8409, 0.18, 0.9154], ["O", 0.2115, 0.572, 0.5964], ["O", 0.1988, 0.5329, 0.7424], ["O", 0.7473, 0.0842, 0.7437], ["O", 0.9756, 0.5055, 0.7517], ["Sc", 0.0963, 0.5865, 0.5575], ["O", 0.0883, 0.0021, 0.786], ["O", 0.6858, 0.5131, 0.5663], ["O", 0.5911, 0.9077, 0.7477], ["O", 0.0955, 0.3333, 0.7212], ["O", 0.5706, 0.3401, 0.8488], ["O", 0.1311, 0.16, 0.9731], ["O", 0.5626, 0.0722, 0.8073], ["O", 0.3593, 0.6963, 0.6327], ["O", 0.7871, 0.6656, 0.5236], ["O", 0.2033, 0.6288, 0.8785], ["Sc", 0.1928, 0.7267, 0.6239], ["O", 0.9495, 0.1305, 0.73], ["Sc", 0.5908, 0.6, 0.7522], ["O", 0.1898, 0.9124, 0.7212], ["O", 0.6719, 0.717, 0.7228], ["O", 0.7906, 0.2433, 0.5173], ["Sc", 0.9781, 0.8918, 0.7972], ["Sc", 0.3573, 0.3646, 0.9304], ["O", 0.8291, 0.8806, 0.5192], ["Sc", 0.5826, 0.8613, 0.6859], ["O", 0.9884, 0.9278, 0.7029], ["O", 0.439, 0.8377, 0.8299], ["O", 0.7207, 0.5004, 0.7554], ["O", 0.1006, 0.5003, 0.8149], ["Sc", 0.359, 0.8515, 0.5284], ["Sc", 0.5962, 0.066, 0.7504], ["O", 0.9584, 0.2619, 0.6357], ["O", 0.4966, 0.6366, 0.8761], ["O", 0.5475, 0.1514, 0.8906], ["Sc", 0.9011, 0.9981, 0.5499], ["Sc", 0.4347, 0.885, 0.927], ["O", 0.0652, 0.7715, 0.7686], ["O", 0.4874, 0.436, 0.641], ["O", 0.6268, 0.7637, 0.5679], ["O", 0.5808, 0.3506, 0.7183], ["O", 0.5177, 0.4864, 0.791], ["O", 0.2989, 0.7374, 0.7824], ["O", 0.8798, 0.0526, 0.6521], ["Sc", 0.0913, 0.0464, 0.7239], ["O", 0.025, 0.4961, 0.6588], ["O", 0.1645, 0.1131, 0.8647]]}, "definitions": "The barrier for holes is the channel's valence edge less the insulator's, and that for electrons is the insulator's conduction edge less the channel's. By our own rule, the glass's valence edge passes over one filled level for every 20 anions, which in oxides usually puts it 0.2 to 0.7 eV under the highest, and with nitrogen can put it further. Its conduction edge passes over up to as many empty levels that are spread over fewer than ten atoms.", "notes_on_the_results": {"caveats": ["The channel has next to no gap in this calculation, and any that the real one has would lower the barrier for electrons."]}, "run_times": ["r²SCAN and HSE06 on the channel's crystal in our DFT code (8 atoms): 296 s on 16 vCPUs (Intel Xeon).", "melt, quench and vibrations of the glass with PET-MAD, 6 runs (105 atoms): 959 to 2,937 s each on 4 vCPUs (AMD EPYC, Intel Xeon).", "r²SCAN relaxation of the glass in our DFT code, 6 runs (105 atoms): 75 to 466 s each on 16 vCPUs (AMD EPYC, Intel Xeon).", "levels of the glass in our DFT code, once with HSE06 and twice with dielectric-dependent PBE0, 6 runs (105 atoms): 253 to 497 s each on 16 vCPUs (AMD EPYC).", "melt and quench of the insulator on the channel with PET-MAD, 10 runs (275 atoms): 616 to 1,248 s each on 16 vCPUs (AMD EPYC, Intel Xeon).", "r²SCAN relaxation of the stack in our DFT code, 10 runs (275 atoms): 329 to 1,040 s each on 16 vCPUs (AMD EPYC, Intel Xeon)."]}